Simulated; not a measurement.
{"formula": "Hf2ZnAl", "space_group": "Amm2", "property": "relaxed structure and formation energy", "method": {"name": "r²SCAN", "program": "dft", "known_error": "On alloys and other crystals with few anions or none in our tests, it missed measured formation enthalpies by 0.05 eV per atom and volumes by 1.5% on average. Its competing phases and elements may have used any of our builds. Put on one zero, their energies agreed within 0.13 meV per atom in nine of ten, but about one magnetic run in fifty ended in another state."}, "notes": ["A learned potential took the relaxation's first steps, and DFT finished it. No distortion of lower symmetry was looked for, except any that an order of spins or orbitals brings, so the crystal may be unstable against one.", "The values with spin–orbit coupling rest on a further run, with no atom moved. All the others leave it out.", "The hull is built from a list of measured and predicted phases of these elements, in the same method. Most of those were relaxed by a learned potential and then loosely by DFT, which in a few left the potential's cell as it was.", "In our tests the cohesive energies of 22 transition metals missed by 0.4 eV per atom on average, and a compound carries its elements' errors in proportion.", "The states at the Fermi level are averaged over about 0.1 eV.", "A label such as Hf1 counts that element's sites, in the structure's order.", "The formation energy is relative to hcp Hf, hcp Zn and fcc Al.", "Our list of phases has no other structure of this formula, so none was compared."], "values": {"formation_energy_eV_per_atom": -0.342, "energy_above_hull_meV_per_atom": 31, "cohesive_energy_eV_per_atom": 4.79, "band_gap_eV": 0.0, "states_at_fermi_level_per_eV_per_atom": 0.59, "unenhanced_sommerfeld_coefficient_mJ_per_K2_per_mol_of_atoms": 1.39, "density_g_per_cm3": 10.09, "volume_Å3_per_atom": 18.49, "magnetic_order": "none", "formation_energy_with_spin_orbit_eV_per_atom": -0.343, "band_gap_with_spin_orbit_eV": 0.0, "states_at_fermi_level_with_spin_orbit_per_eV_per_atom": 0.59, "dimensions_of_bonding": 3, "is_polar": true, "nearest_neighbours_Å": {"Zn–Al": 2.54, "Hf–Zn": 2.85, "Hf–Al": 2.86}, "neighbours": {"Hf1": "4 Al at 2.86 Å, 3 Zn (1 at 2.87 and 2 at 3.05 Å) and 6 Hf (4 at 3.21 and 2 at 3.29 Å)", "Hf2": "4 Zn at 2.85 Å, 3 Al (1 at 2.91 and 2 at 3.01 Å) and 6 Hf (4 at 3.21 and 2 at 3.29 Å)", "Zn": "2 Al at 2.54 Å (109° apart), 7 Hf (4 at 2.85, 1 at 2.87 and 2 at 3.05 Å) and 2 Zn at 3.29 Å", "Al": "2 Zn at 2.54 Å (109° apart), 7 Hf (4 at 2.86, 1 at 2.91 and 2 at 3.01 Å) and 2 Al at 3.29 Å"}, "lowest_mixture_of_other_formulas": [{"formula": "Hf4Al3", "space_group": "P6/mmm", "share_of_atoms": 0.583, "formation_energy_eV_per_atom": -0.446, "structure_is_from": "the Materials Project"}, {"formula": "Hf6Zn7", "space_group": "R-3m", "share_of_atoms": 0.217, "formation_energy_eV_per_atom": -0.256, "structure_is_from": "OQMD"}, {"formula": "HfZn2", "space_group": "Fd-3m", "share_of_atoms": 0.2, "formation_energy_eV_per_atom": -0.288, "structure_is_from": "the Materials Project"}], "energy_above_that_mixture_meV_per_atom": 31}, "structure": {"cell": {"a": 4.142, "b": 3.288, "c": 10.861}, "sites": [["Hf", "2a", 0, 0, 0], ["Hf", "2b", 0.5, 0, 0.3331], ["Zn", "2a", 0, 0, 0.7361], ["Al", "2b", 0.5, 0, 0.6011]], "relaxed_in": "r²SCAN", "before_relaxation": {"source": "a calculated one from the Alexandria database", "space_group": "Amm2", "cell": {"a": 4.171, "b": 3.285, "c": 10.987}, "sites": [["Hf", "2a", 0, 0, 0], ["Hf", "2b", 0.5, 0, 0.3368], ["Zn", "2a", 0, 0, 0.7375], ["Al", "2b", 0.5, 0, 0.603]]}}, "notes_on_the_results": {"notes": ["No lower state came from starting with parallel or opposed spins."]}, "run_times": {"relaxation_and_ground_state": ["The learned potential PET-MAD, first guess at the structure, which DFT may not use (4 atoms): 12 s on 4 vCPUs (AMD EPYC).", "r²SCAN single point, 10 runs: from 7 s (4 atoms, 144 k-points, spin-polarised) to 20 s (8 atoms, 240 k-points, spin-polarised, light settings) on 4 vCPUs (AMD EPYC), summing to 2.1 min.", "r²SCAN single point (8 atoms, 270 k-points, spin-polarised, light settings): 22 s on 16 vCPUs (AMD EPYC).", "r²SCAN relaxation (4 atoms, 560 k-points, 6 steps): 17 s on 4 vCPUs (AMD EPYC).", "r²SCAN relaxation (4 atoms, 2,880 k-points, 6 steps): 23 s on 16 vCPUs (AMD EPYC).", "r²SCAN single point with band energies (4 atoms, 576 k-points, bands at 490 k-points): 20 s on 4 vCPUs (AMD EPYC).", "r²SCAN single point with density of states (4 atoms, 1,944 k-points): 27 s on 4 vCPUs (AMD EPYC).", "r²SCAN+SOC single point with density of states (4 atoms, 1,944 k-points): 30 s on 16 vCPUs (AMD EPYC).", "Together these used 33 vCPU-minutes."]}}